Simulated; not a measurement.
{"material": "amorphous SiO₂/largely crystalline HfO₂ with an oxide layer of 75% Ce and 25% Ga", "family": "dipole layers between amorphous silica and largely crystalline hafnia", "design": {"dopant": "Ce", "codopant": "Ga", "share": 25}, "added_cations_1e14_per_cm2": {"Ce": 5.44, "Ga": 1.81}, "method": "Learned potentials made this structure. NEP89 quenched the two films, and PET-MAD relaxed them, and then, with every mass set to 25 u, melted the middle of the stack at 5000 K, held it at 3200 K for 4.5 ps, cooled it to 1400 K in 9 ps and then to 100 K, and relaxed it. r²SCAN at 500 eV (PAW, Γ point, dipole correction) then relaxed it for up to 12 steps, towards 0.12 eV/Å. Atoms tagged 0 stayed where the potentials put them, and those tagged 2 moved as one body. The undoped stacks' and crystalline oxides' values were calculated beforehand in the DFT code, with the same PAW files. A threshold shift is the vacuum step of a blank, which is the same stack with a layer of HfO₂, less this stack's.", "check_against_measurements": "This method missed its check: for six elements, differences between mean shifts were 0.32 V off, where 0.25 was allowed and predicting no change gives 0.44. That supports a large change's direction, and not its size. The other quantities are unchecked. No measured shift was compared for Ce. No measured shift was compared for Ga.", "limits": "There is no silicon channel, gate metal or fixed charge, and the layer was put at the interface by hand. The potentials have no explicit long-range electrostatics. PET-MAD's energies favour large dipoles more than r²SCAN's do, so it probably exaggerates differences between layers. The slab's free faces can set its gap. The melt's height is fixed by an assumed volume for each oxide, which the added thickness mostly repeats.", "note": "This is one small glass. Its step scatters from glass to glass by 0.6 to 1.2 V, depending on the layer, so only the mean of many is a prediction. A state's shares are as the DFT code divides it among the atoms, and another division would give other shares.", "zero_of_the_shifts": "The blank only adds HfO₂ to HfO₂, which should shift nothing, yet its vacuum step lies 0.26 ± 0.05 V from that of the stack with no layer, for an unknown cause. So the zero of these shifts is unsure by about that much, and those from the blank were mostly more negative than the measured ones.", "threshold_shift_of_all_cells_V": {"mean": -0.463, "standard_error": 0.065, "cells": 123, "mean_from_the_stack_with_no_layer": -0.201}, "r2SCAN": {"vacuum_step_hafnia_less_silica_eV": -1.282, "slab_gap_eV": 1.2, "highest_filled_state_shares": {"O": 0.96, "Si": 0.0, "Hf": 0.04, "Ga": 0.0, "Ce": 0.0}, "lowest_empty_state_shares": {"O": 0.04, "Si": 0.0, "Hf": 0.0, "Ga": 0.0, "Ce": 0.96}, "threshold_shift_V": -0.336, "largest_force_left_eV_per_angstrom": 0.079, "dopants": {"Ce": {"effective_coordination_number": 4.71, "oxygen_bond_angstrom": 2.221, "share_of_its_oxygens_on_Si": 0.41, "share_of_its_oxygens_on_Hf": 0.63}, "Ga": {"effective_coordination_number": 3.97, "oxygen_bond_angstrom": 1.854, "share_of_its_oxygens_on_Si": 0.25, "share_of_its_oxygens_on_Hf": 0.75}}, "Si_O_Si_bridges": 42, "oxygens_on_one_Si": 12, "O_O_bonds": 0}, "structure_from_the_learned_potentials": {"cell_angstrom": [10.5, 10.5, 29.0], "elements": "O O O O Si O Si O O O O O Si O O Si Si Si O Si Si O O O Si O Si O O Si O O O Si O O O O O Si Si O O Si O O O O O Si Si O O O O O O Si Si O Si O O O Si Si O O Si O O Si O O Hf Hf O O O O O O O O O Hf Hf O Hf O Hf Hf Hf Hf O O Hf O Hf O O O O O O O O Hf Hf O Hf Hf Hf O O O Hf O O O O O O Hf O Hf O O O O O O Hf Hf O O O Hf O O O O Hf Hf O Ga Ce O Ce O O O O O Ce O Ce Ce O O O O Ga O Ce O O", "tags": "10110000110111101011100100001110110111110001000101110100000011100101001011211212112221121211122221221211121222221122222121121111121221211112221211111111111111111111111", "positions_angstrom": [[4.17, 7.676, 10.459], [8.443, 6.073, 7.838], [7.077, 3.306, 9.838], [4.823, 9.944, 11.579], [9.724, 2.888, 8.32], [2.887, 0.908, 8.024], [4.263, 3.494, 6.992], [10.034, 6.24, 5.828], [0.906, 9.211, 10.054], [7.228, 8.139, 14.613], [4.219, 4.968, 6.325], [10.022, 6.539, 10.34], [3.791, 1.698, 9.166], [5.304, 5.39, 9.679], [0.879, 5.82, 12.509], [7.697, 0.242, 5.849], [7.993, 9.57, 14.764], [8.454, 5.959, 6.205], [6.724, 1.198, 11.138], [2.168, 4.924, 12.05], [6.478, 4.677, 10.507], [3.634, 6.554, 8.187], [2.22, 6.694, 6.022], [8.078, 10.486, 13.401], [1.938, 1.7, 6.938], [7.77, 4.581, 5.615], [6.352, 8.117, 6.109], [4.83, 7.526, 5.964], [7.791, 5.596, 10.314], [5.764, 0.085, 10.448], [8.595, 2.352, 12.145], [3.028, 2.708, 6.236], [8.928, 8.804, 8.974], [9.069, 5.668, 9.314], [8.655, 2.882, 7.132], [9.16, 1.913, 9.57], [4.639, 7.713, 13.063], [1.699, 3.359, 12.068], [3.575, 1.885, 10.749], [7.942, 2.184, 10.626], [7.491, 9.409, 8.492], [9.236, 10.458, 5.406], [0.541, 7.594, 7.923], [1.005, 9.306, 11.67], [6.641, 9.567, 5.377], [3.904, 3.24, 8.584], [10.012, 4.357, 8.954], [6.785, 9.494, 9.914], [6.643, 8.289, 7.692], [3.941, 6.246, 9.744], [7.945, 1.624, 13.517], [2.489, 8.878, 12.123], [7.672, 0.173, 7.483], [10.441, 8.258, 12.298], [0.144, 10.117, 7.69], [0.609, 8.67, 5.522], [5.844, 3.1, 6.821], [0.024, 8.908, 8.771], [0.727, 7.261, 6.323], [7.322, 1.73, 5.297], [10.084, 6.703, 11.985], [7.323, 0.094, 15.854], [2.812, 5.439, 10.631], [1.306, 0.767, 5.765], [0.179, 10.134, 6.06], [4.032, 8.536, 11.823], [0.671, 2.4, 7.738], [8.815, 6.27, 12.853], [3.73, 6.478, 6.589], [7.495, 7.1, 5.563], [5.112, 0.732, 9.12], [7.357, 3.101, 6.203], [2.175, 5.717, 19.863], [3.938, 1.41, 13.958], [7.532, 7.349, 23.275], [4.437, 2.421, 18.314], [9.027, 2.139, 14.631], [8.68, 2.1, 23.703], [10.425, 10.404, 17.826], [9.006, 3.851, 21.89], [7.446, 6.103, 18.193], [10.149, 5.567, 19.796], [3.43, 5.596, 23.7], [1.032, 3.847, 21.697], [0.993, 9.099, 23.655], [3.696, 9.221, 18.305], [1.046, 0.429, 19.573], [8.681, 9.098, 23.703], [1.887, 1.563, 16.556], [6.281, 3.852, 21.69], [6.257, 7.257, 19.424], [0.996, 3.953, 19.368], [3.608, 5.685, 18.407], [7.532, 3.85, 23.276], [3.436, 9.103, 23.699], [6.24, 9.101, 23.644], [4.872, 9.102, 22.17], [0.919, 0.564, 15.123], [10.124, 9.1, 22.181], [3.435, 2.1, 23.699], [8.619, 3.945, 17.314], [3.751, 3.85, 21.882], [6.413, 1.979, 13.924], [5.168, 0.276, 17.93], [4.841, 9.487, 15.42], [3.756, 7.35, 21.89], [0.131, 2.163, 20.115], [4.871, 2.102, 22.169], [7.535, 0.348, 23.276], [0.991, 2.101, 23.658], [10.123, 2.101, 22.182], [2.285, 3.848, 23.28], [6.392, 0.211, 19.57], [2.886, 3.685, 18.673], [9.004, 7.353, 21.885], [6.235, 5.6, 23.647], [2.285, 7.35, 23.28], [6.282, 7.348, 21.688], [1.034, 7.352, 21.696], [5.191, 4.326, 18.065], [3.755, 0.352, 21.883], [2.17, 7.456, 15.01], [8.1, 0.853, 18.744], [2.29, 0.349, 23.281], [2.521, 9.984, 16.826], [6.732, 4.482, 16.879], [2.286, 9.196, 19.757], [5.086, 9.081, 19.996], [5.298, 1.903, 20.023], [0.988, 5.604, 23.648], [6.704, 5.623, 15.254], [8.678, 5.602, 23.699], [4.869, 5.599, 22.172], [9.505, 5.809, 17.665], [6.239, 2.102, 23.643], [7.524, 8.882, 19.221], [6.416, 2.454, 16.747], [5.371, 0.97, 15.515], [2.694, 1.13, 18.719], [9.008, 0.35, 21.89], [1.034, 0.349, 21.7], [6.283, 0.349, 21.69], [1.14, 7.429, 19.571], [10.119, 5.603, 22.175], [4.978, 7.546, 17.852], [8.212, 6.522, 14.541], [0.646, 1.956, 13.414], [3.84, 2.045, 16.402], [0.88, 8.822, 16.029], [0.875, 5.077, 17.521], [5.918, 4.24, 11.951], [9.448, 9.161, 15.315], [0.674, 0.291, 12.173], [3.619, 5.558, 16.273], [1.796, 5.332, 15.276], [4.892, 5.925, 20.012], [4.441, 2.758, 12.583], [4.846, 7.479, 15.12], [10.304, 9.172, 20.127], [0.479, 2.457, 17.658], [1.522, 3.116, 15.113], [9.658, 6.245, 15.689], [9.177, 9.282, 18.662], [2.454, 7.478, 17.984], [8.861, 1.722, 16.966], [3.205, 4.938, 13.313], [10.163, 7.738, 18.027]]}, "structure_after_r2SCAN": {"cell_angstrom": [10.5, 10.5, 29.0], "elements": "O O O O Si O Si O O O O O Si O O Si Si Si O Si Si O O O Si O Si O O Si O O O Si O O O O O Si Si O O Si O O O O O Si Si O O O O O O Si Si O Si O O O Si Si O O Si O O Si O O Hf Hf O O O O O O O O O Hf Hf O Hf O Hf Hf Hf Hf O O Hf O Hf O O O O O O O O Hf Hf O Hf Hf Hf O O O Hf O O O O O O Hf O Hf O O O O O O Hf Hf O O O Hf O O O O Hf Hf O Ga Ce O Ce O O O O O Ce O Ce Ce O O O O Ga O Ce O O", "tags": "10110000110111101011100100001110110111110001000101110100000011100101001011211212112221121211122221221211121222221122222121121111121221211112221211111111111111111111111", "positions_angstrom": [[4.167, 7.862, 10.402], [8.443, 6.073, 7.838], [7.006, 3.383, 9.69], [4.874, 10.089, 11.593], [9.724, 2.888, 8.32], [2.887, 0.908, 8.024], [4.263, 3.494, 6.992], [10.034, 6.24, 5.828], [0.964, 9.262, 10.0], [7.358, 8.63, 14.421], [4.219, 4.968, 6.325], [10.068, 6.613, 10.274], [3.773, 1.709, 9.162], [5.362, 5.579, 9.682], [0.911, 6.009, 12.469], [7.697, 0.242, 5.849], [8.145, 10.037, 14.668], [8.454, 5.959, 6.205], [6.78, 1.283, 11.091], [2.176, 5.11, 11.936], [6.492, 4.751, 10.444], [3.634, 6.554, 8.187], [2.22, 6.694, 6.022], [8.302, 10.964, 13.318], [1.938, 1.7, 6.938], [7.77, 4.581, 5.615], [6.352, 8.117, 6.109], [4.83, 7.526, 5.964], [7.862, 5.591, 10.335], [5.81, 0.17, 10.43], [8.548, 2.727, 11.988], [3.028, 2.708, 6.236], [8.928, 8.81, 8.994], [9.102, 5.688, 9.294], [8.655, 2.882, 7.132], [9.136, 1.932, 9.544], [4.671, 7.875, 13.009], [1.686, 3.563, 11.841], [3.516, 1.889, 10.739], [7.898, 2.316, 10.519], [7.491, 9.409, 8.492], [9.236, 10.458, 5.406], [0.541, 7.594, 7.923], [1.037, 9.478, 11.597], [6.641, 9.567, 5.377], [3.904, 3.24, 8.584], [10.012, 4.357, 8.954], [6.782, 9.531, 9.912], [6.643, 8.289, 7.692], [3.986, 6.407, 9.727], [7.959, 2.072, 13.407], [2.514, 9.074, 12.093], [7.672, 0.173, 7.483], [10.463, 8.43, 12.225], [0.144, 10.117, 7.69], [0.609, 8.67, 5.522], [5.844, 3.1, 6.821], [0.024, 8.908, 8.771], [0.727, 7.261, 6.323], [7.322, 1.73, 5.297], [10.113, 6.876, 11.896], [7.461, 0.553, 15.739], [2.817, 5.624, 10.549], [1.306, 0.767, 5.765], [0.179, 10.134, 6.06], [4.049, 8.7, 11.781], [0.671, 2.4, 7.738], [8.824, 6.467, 12.737], [3.73, 6.478, 6.589], [7.495, 7.1, 5.563], [5.126, 0.798, 9.116], [7.357, 3.101, 6.203], [2.402, 6.431, 19.605], [3.957, 1.576, 13.965], [7.78, 8.06, 22.981], [4.567, 3.084, 18.085], [9.033, 2.72, 14.457], [8.928, 2.81, 23.409], [10.632, 11.042, 17.562], [9.254, 4.561, 21.596], [7.669, 6.734, 17.975], [10.386, 6.265, 19.549], [3.677, 6.306, 23.406], [1.28, 4.557, 21.403], [1.241, 9.809, 23.362], [3.958, 9.829, 17.945], [1.267, 1.107, 19.28], [8.929, 9.808, 23.409], [2.112, 2.128, 16.184], [6.528, 4.562, 21.396], [6.501, 7.919, 19.178], [1.222, 4.65, 19.153], [3.837, 6.338, 18.17], [7.78, 4.56, 22.982], [3.683, 9.813, 23.405], [6.487, 9.811, 23.35], [5.119, 9.812, 21.876], [0.958, 1.052, 14.886], [10.371, 9.81, 21.887], [3.682, 2.81, 23.405], [8.868, 4.53, 17.219], [3.999, 4.56, 21.588], [6.412, 2.285, 13.794], [5.349, 0.964, 17.648], [4.962, 9.878, 15.517], [4.004, 8.061, 21.596], [0.361, 2.857, 19.797], [5.119, 2.812, 21.876], [7.783, 1.059, 22.982], [1.238, 2.812, 23.364], [10.371, 2.811, 21.888], [2.533, 4.559, 22.986], [6.608, 0.898, 19.301], [3.08, 4.376, 18.468], [9.252, 8.063, 21.591], [6.482, 6.311, 23.353], [2.533, 8.06, 22.987], [6.53, 8.059, 21.394], [1.282, 8.063, 21.402], [5.393, 4.949, 17.852], [4.003, 1.063, 21.589], [2.205, 7.868, 14.8], [8.336, 1.511, 18.548], [2.537, 1.06, 22.988], [2.698, 10.627, 16.534], [6.97, 5.0, 16.741], [2.532, 9.888, 19.397], [5.313, 9.759, 19.672], [5.52, 2.576, 19.737], [1.235, 6.314, 23.354], [6.834, 6.121, 15.12], [8.925, 6.313, 23.406], [5.116, 6.31, 21.878], [9.688, 6.438, 17.48], [6.487, 2.813, 23.349], [7.737, 9.544, 18.904], [6.685, 3.022, 16.53], [5.505, 1.387, 15.483], [2.875, 1.832, 18.386], [9.255, 1.06, 21.596], [1.281, 1.059, 21.407], [6.53, 1.059, 21.396], [1.392, 8.136, 19.29], [10.367, 6.313, 21.882], [5.208, 8.109, 17.595], [8.326, 7.003, 14.38], [0.534, 2.265, 13.15], [4.05, 2.761, 16.142], [1.091, 9.36, 15.787], [1.068, 5.688, 17.264], [5.905, 4.277, 11.861], [9.576, 9.607, 15.242], [0.7, 0.48, 12.043], [3.806, 6.131, 16.035], [1.894, 5.754, 15.056], [5.128, 6.597, 19.748], [4.359, 2.892, 12.517], [5.035, 7.855, 15.065], [10.535, 9.855, 19.836], [0.709, 3.034, 17.277], [1.584, 3.558, 14.725], [9.792, 6.748, 15.488], [9.395, 9.917, 18.369], [2.683, 8.129, 17.659], [9.133, 2.349, 16.771], [3.232, 5.109, 13.166], [10.389, 8.372, 17.766]]}, "run_times": ["melt and quench of 2 cells with the learned potential PET-MAD, 64 runs (167 atoms): 2,063 to 5,001 s each on 4 vCPUs (AMD EPYC, Intel Xeon).", "r²SCAN relaxation, 128 runs (167 atoms): 434 to 13,799 s each on 16 vCPUs (AMD EPYC, Intel Xeon).", "HSE06 single point, 4 runs (167 atoms): 563 to 1,136 s each on 16 vCPUs (AMD EPYC, Intel Xeon)."]}